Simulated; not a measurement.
{"material": "LiIrAl2", "space_group": "Fm-3m (225)", "method": "Plane-wave PAW DFT in our DFT code, on a perfect, fully ordered crystal, which may really be disordered, or stable only at another pressure or temperature. The main method, r²SCAN, relaxed it at 0 K within its space group, and searched its primitive cell for a lower electronic or magnetic state. Its Fermi surface is in r²SCAN, PBEsol, LAK (the meta-GGA of Lebeda, Aschebrock and Kümmel), HSE06 and r²SCAN with spin–orbit coupling, all from that structure and any moments, with no further search. Spin–orbit coupling is left out unless it's named. The interpolated bands were cut into sheets at a row of energies, for a thermal mean at 295 K, and Chambers's formula was summed over the electrons' semiclassical orbits on them, without magnetic breakdown. Except in any section on phonons, the scattering isn't calculated. Every state is assumed to have either the same mean free path λ or the same relaxation time, whose size then cancels from the weak-field Hall coefficient.", "definitions": "The Hall tensor R is that of E = (R B) × J, and is negative for electrons. Its mean is a third of its trace. The Hall density is 1/|eR|, from that mean, and counts the carriers only for a single round pocket. ρλ is the resistivity times an equal path, and its mean is that of the mean conductivity. The Hall mobility is the size of the mean R over the mean resistivity, so in an anisotropic metal it mixes directions. It's left out where the anisotropy is extreme, or puts it above the mobility for every choice of axes. The ballistic conductance is per area of the named plane. x lies along a, y in the plane of a and b, and z at right angles to both.", "tests": "Our tests, as shares of a Hall tensor's largest component (or of 0.5e-10 m³/C, if that is more), for assumed scattering: in the main method, finer meshes and sheets moved about 4,000 metals' tensors at 0 K by a median 0.3%, about one in 100 by over 10%, and the worst by 56%. Our own sum over the triangles stands in for the orbits where the usual sheets failed, where ρλ differs over tenfold between directions, or where the tensors at 0 and 295 K lie very far apart. In PBEsol, VASP with BoltzTraP2 repeated 131 cells of up to 8 atoms within a median 2.5% for equal paths and 5% for equal times, though a tenth were over about 20% off, and the worst 73%. The finer settings moved the mean transverse magnetoresistance at 100 T nm by a median 0.3% of itself and up to 20%, where it's over 0.001%. HSE06's k-mesh is twice as coarse as the others', and neither it nor the phonons' meshes were tested.", "lab_check": "Our Hall coefficients missed their lab check, which was fixed beforehand for equal paths. In 15 nonmagnetic compounds at room temperature, two of them silicides and none an aluminide, the main method's differed from the measured ones by a median 59%, with one sign wrong, and 5 of 14 elements' signs were wrong too. For equal times the compounds' differed by 57%, with no sign wrong. With the phonons' own scattering they differed by 39%, with no sign wrong, in the 14 that gave a value. Most of the measurements are of films or were read off figures, and three doubtful ones were left out. Other studies of three of our worst misses, which we looked for only afterwards, differ from those used by up to tenfold and lie nearer to ours, so these figures may overstate our errors up to twofold.", "series": ["Crystals in Fm-3m with 2 Al, 1 Li and 1 X in the primitive cell: Hall coefficients", "Crystals in Fm-3m with 1 Ir, 1 Li and 2 X in the primitive cell: Hall coefficients"], "doubts": ["Some of these results are doubtful; see the notes after them."], "with_the_phonons'_scattering": {"method": "The linearised Boltzmann equation was solved at 295 K, at each functional's own 0 K lattice and without spin–orbit coupling, with harmonic phonons and their couplings from density-functional perturbation theory. It leaves out thermal expansion, anharmonicity, defects and all other scattering. The mean free path is ρλ over the resistivity, averaged over three axes.", "by_method": {"r²SCAN": {"Hall_coefficient_1e-10_m3_C": 0.963, "resistivity_uohm_cm": 9.72, "mean_free_path_nm": 8.69, "Hall_mobility_cm2_V_s": 9.9, "cell_lengths_A": [6.003, 6.003, 6.003]}, "PBEsol": {"Hall_coefficient_1e-10_m3_C": 0.881, "resistivity_uohm_cm": 9.45, "mean_free_path_nm": 8.91, "Hall_mobility_cm2_V_s": 9.3, "cell_lengths_A": [5.993, 5.993, 5.993]}, "RPBE": {"Hall_coefficient_1e-10_m3_C": 0.982, "resistivity_uohm_cm": 10.4, "mean_free_path_nm": 8.35, "Hall_mobility_cm2_V_s": 9.5, "cell_lengths_A": [6.08, 6.08, 6.08]}}, "the_resistivity's_lab_check": "This method missed its lab check. At room temperature the main method differed from the measured phonon-limited resistivities of 10 compounds by a factor of 1.6 on average (7 too low). Studies of one compound can differ by 70%. It differed from 16 less certain values, most of which include defects' resistance, by a factor of 1.9 on average (15 too low)."}, "Hall_coefficient_at_295_K_for_assumed_scattering_1e-10_m3_C": {"r²SCAN": {"equal_mean_free_paths": 0.447, "equal_relaxation_times": 0.772}, "PBEsol": {"equal_mean_free_paths": 0.429, "equal_relaxation_times": 0.731}, "LAK": {"equal_mean_free_paths": 0.432, "equal_relaxation_times": 0.742}, "HSE06": {"equal_mean_free_paths": 0.482, "equal_relaxation_times": 0.703}, "r²SCAN with spin–orbit coupling": {"equal_mean_free_paths": 0.459, "equal_relaxation_times": 0.716}}, "its_mean_for_equal_paths": {"sign": "All 5 methods with a value have it positive, though they share that assumption.", "range_across_methods_1e-10_m3_C": 0.053, "as_percent_of_their_mean_size": 12.0}, "from_that_mean": {"r²SCAN": {"sign": "as of holes", "Hall_density_1e22_per_cm3": 14.0, "Hall_density_per_atom": 1.89, "Hall_mobility_for_each_nm_of_path_cm2_V_s": 0.529}, "PBEsol": {"sign": "as of holes", "Hall_density_1e22_per_cm3": 14.6, "Hall_density_per_atom": 1.97, "Hall_mobility_for_each_nm_of_path_cm2_V_s": 0.507}, "LAK": {"sign": "as of holes", "Hall_density_1e22_per_cm3": 14.4, "Hall_density_per_atom": 1.95, "Hall_mobility_for_each_nm_of_path_cm2_V_s": 0.511}, "HSE06": {"sign": "as of holes", "Hall_density_1e22_per_cm3": 12.9, "Hall_density_per_atom": 1.75, "Hall_mobility_for_each_nm_of_path_cm2_V_s": 0.571}, "r²SCAN with spin–orbit coupling": {"sign": "as of holes", "Hall_density_1e22_per_cm3": 13.6, "Hall_density_per_atom": 1.84, "Hall_mobility_for_each_nm_of_path_cm2_V_s": 0.515}}, "by_band_in_r²SCAN_for_equal_paths": {"about": "The bands near the Fermi level, upwards in energy, but for those with next to no part. Two that a screw axis sticks together on a face of the zone count as one.", "bands": [{"percent_of_the_conductivity": 12.8, "part_of_the_mean_Hall_coefficient_1e-10_m3_C": 0.404}, {"percent_of_the_conductivity": 40.2, "part_of_the_mean_Hall_coefficient_1e-10_m3_C": 0.456}, {"percent_of_the_conductivity": 46.9, "part_of_the_mean_Hall_coefficient_1e-10_m3_C": -0.414}]}, "magnetoresistance": {"about": "The rise of the resistivity in a field, in % and to no finer than 0.001, for equal paths. It depends only on the field times the path. A mean is over fields and currents along x, y and z. These values have no lab check.", "transverse_mean": {"r²SCAN": {"100 T nm": 0.41, "1000 T nm": 16.0}, "PBEsol": {"100 T nm": 0.42, "1000 T nm": 16.0}, "LAK": {"100 T nm": 0.42, "1000 T nm": 16.0}, "HSE06": {"100 T nm": 0.4, "1000 T nm": 15.0}, "r²SCAN with spin–orbit coupling": {"100 T nm": 0.26, "1000 T nm": 14.0}}, "longitudinal_mean": {"r²SCAN": {"100 T nm": 0.28, "1000 T nm": 11.0}, "PBEsol": {"100 T nm": 0.29, "1000 T nm": 11.0}, "LAK": {"100 T nm": 0.29, "1000 T nm": 11.0}, "HSE06": {"100 T nm": 0.27, "1000 T nm": 10.0}, "r²SCAN with spin–orbit coupling": {"100 T nm": 0.2, "1000 T nm": 9.9}}}, "Fermi_surface": {"r²SCAN": {"rho_lambda_1e-16_ohm_m2": 8.45, "mean_speed_1e5_m_s": 9.07, "ballistic_conductance_1e15_S_m2": {"(001)": 0.892, "(110)": 0.884, "(111)": 0.873}}, "PBEsol": {"rho_lambda_1e-16_ohm_m2": 8.45, "mean_speed_1e5_m_s": 8.64, "ballistic_conductance_1e15_S_m2": {"(001)": 0.895, "(110)": 0.884, "(111)": 0.87}}, "LAK": {"rho_lambda_1e-16_ohm_m2": 8.45, "mean_speed_1e5_m_s": 9.11, "ballistic_conductance_1e15_S_m2": {"(001)": 0.891, "(110)": 0.884, "(111)": 0.871}}, "HSE06": {"rho_lambda_1e-16_ohm_m2": 8.44, "mean_speed_1e5_m_s": 10.3, "ballistic_conductance_1e15_S_m2": {"(001)": 0.895, "(110)": 0.884, "(111)": 0.877}}, "r²SCAN with spin–orbit coupling": {"rho_lambda_1e-16_ohm_m2": 8.92, "mean_speed_1e5_m_s": 8.46, "ballistic_conductance_1e15_S_m2": {"(001)": 0.839, "(110)": 0.84, "(111)": 0.834}}}, "at_0_K": {"Hall_coefficient_1e-10_m3_C": {"r²SCAN": {"equal_mean_free_paths": 0.448, "equal_relaxation_times": 0.772}}, "largest_change_of_a_component_with_finer_meshes_and_sheets_in_r²SCAN": {"equal_mean_free_paths": {"1e-10_m3_C": 0.0, "percent_of_the_largest_component": 0.1}, "equal_relaxation_times": {"1e-10_m3_C": 0.0, "percent_of_the_largest_component": 0.0}}}, "copper_calculated_likewise": {"Hall_coefficient_at_295_K_1e-10_m3_C": {"with_the_phonons'_scattering": {"r²SCAN": -0.399, "PBEsol": -0.389, "RPBE": -0.477}, "equal_mean_free_paths": {"r²SCAN": -0.357, "PBEsol": -0.358, "LAK": -0.35, "HSE06": -0.375}, "equal_relaxation_times": {"r²SCAN": -0.452, "PBEsol": -0.453, "LAK": -0.444, "HSE06": -0.472}}, "transverse_magnetoresistance_at_100_T_nm_percent": {"r²SCAN": 0.027, "PBEsol": 0.027, "LAK": 0.027, "HSE06": 0.028}}, "structure_in_r²SCAN": {"conventional_cell": {"lengths_A": [6.0033, 6.0033, 6.0033], "angles_deg": [90.0, 90.0, 90.0]}, "primitive_vectors_A": [[0.0, 3.0016, 3.0016], [3.0016, 0.0, 3.0016], [3.0016, 3.0016, 0.0]], "fractional_sites": [["Li", 0.0, 0.0, 0.0], ["Ir", 0.5, 0.5, 0.5], ["Al", 0.25, 0.25, 0.25], ["Al", 0.75, 0.75, 0.75]]}, "notes_on_the_results": {"doubts": ["In HSE06 the program warned of a possible lower state, with a gap or unpaired spins, though true metals can get that warning too. None was searched for."]}, "run_times": ["r²SCAN relaxation of the crystal, with a search for lower electronic states, in our DFT code (4 atoms): 36 s on 32 vCPUs (AMD EPYC 9755).", "r²SCAN Fermi sheets at 295 K, with their orbits in a magnetic field, in our DFT code (4 atoms): 311 s on 16 vCPUs (Intel Xeon).", "r²SCAN Fermi sheets at 0 K, with their orbits in a magnetic field, in our DFT code, 2 runs (4 atoms): 31 to 76 s each on 16 vCPUs (AMD EPYC 9755, Intel Xeon).", "PBEsol Fermi sheets at 295 K, with their orbits in a magnetic field, in our DFT code (4 atoms): 92 s on 16 vCPUs (Intel Xeon).", "LAK Fermi sheets at 295 K, with their orbits in a magnetic field, in our DFT code (4 atoms): 198 s on 16 vCPUs (AMD EPYC 9755).", "HSE06 Fermi sheets at 295 K, with their orbits in a magnetic field, in our DFT code (4 atoms): 213 s on 16 vCPUs (AMD EPYC 9755).", "r²SCAN with spin–orbit coupling Fermi sheets at 295 K, with their orbits in a magnetic field, in our DFT code (4 atoms): 101 s on 16 vCPUs (Intel Xeon).", "r²SCAN phonons and their Hall coefficient, in our DFT code (4 atoms): 753 s on 32 vCPUs (AMD EPYC).", "PBEsol relaxation of the crystal, with a search for lower electronic states, in our DFT code (4 atoms): 29 s on 32 vCPUs (AMD EPYC).", "PBEsol phonons and their Hall coefficient, in our DFT code (4 atoms): 603 s on 32 vCPUs (AMD EPYC).", "RPBE relaxation of the crystal, with a search for lower electronic states, in our DFT code (4 atoms): 17 s on 32 vCPUs (AMD EPYC).", "RPBE phonons and their Hall coefficient, in our DFT code (4 atoms): 238 s on 32 vCPUs (Intel Xeon)."]}